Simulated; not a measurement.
{"material": "amorphous Al₉₃Ti₇ oxide", "family": "amorphous high-κ oxides", "design": {"base": "Al", "second": "Ti", "second_percent": 7, "third": null, "third_percent": 0, "fourth": null, "fourth_percent": 0, "nitrogen": 0}, "nominal_atomic_percent": {"Al": 36.69, "O": 60.55, "Ti": 2.76}, "method": "One cell of this glass, which learned potentials quenched from the melt and DFT then relaxed. One cell's values scatter about the glass's. Springs kept the hot anions from pairing. So fast a quench leaves more disorder than a real glass has, and the composition may really crystallise or unmix. VASP then calculated the cells in r²SCAN+rVV10 at one k-point, without spin. A cell counts as relaxed if no force is over 0.15 eV/Å. A learned potential proposes how the ions follow a strain or a field, and directions in which it slides are pinned. That can leave one cell's modulus a fifth too high. The moduli are Voigt's averages, an upper bound. Neighbours are counted within 1.32 times the cation's usual distance to its three nearest anions, and their means are over the cations. The mean bond length averages each kind of bond's median. The formation energy is from the elements' crystals and molecules, whose runs had their own cutoff and k-meshes, with no correction. The electrons' responses are plain r²SCAN's. The spectrum is of independent electrons on a finer mesh, with the empty bands raised by HSE06's shift. Tauc's line is fitted where α is 30,000 to 100,000 per cm, and no gap is given where it ends well below the cells' lowest transitions. The index is at 633 nm, from ε∞ in a finite field, with that spectrum's dispersion.", "check_against_measurements": {"summary": "Against measurements on dense films and bulk glasses of oxides and oxynitrides, this method's mean error, and its root-mean-square error in a change, were: density 1% low and 5% (45 cases); Young's modulus 18% low and 21% (29 cases); index 1% high and 3% (34 cases); dielectric constant κ 3% low and 37% (76 cases); Tauc gap 13% low and 23% (31 cases, and 1 with no value). Over amorphous materials of all sorts, they were 1% high and 2% for 50 bond lengths, and 1% high and 13% for 53 coordination numbers. No formation energy or thermal conductivity was compared.", "properties": {"density": {"bar": "met", "least_change_taken_as_resolved": "12%"}, "Young's modulus": {"bar": "missed, with an error in a change of 21% (23% among films), against a bar of 11% and 64% for predicting no change", "least_change_taken_as_resolved": "26%"}, "refractive index": {"bar": "missed, with an error in a change of 4.1% among films, against a bar of 3.5% and 19% for predicting no change", "least_change_taken_as_resolved": "7%"}, "dielectric constant κ": {"bar": "missed, with an error in a change of 37% (45% among films), against a bar of 15% and 90% for predicting no change", "least_change_taken_as_resolved": "57%"}, "Tauc gap": {"bar": "missed, with an error in a change of 23%, against a bar of 9% and 39% for predicting no change", "least_change_taken_as_resolved": "26%"}, "mean bond length": {"bar": "missed, with an error in a change of 2.7% among films, against a bar of 2% and 22% for predicting no change", "least_change_taken_as_resolved": "4%"}, "mean coordination number": {"bar": "missed, with an error in a change of 13% (15% among films), against a bar of 10% and 69% for predicting no change", "least_change_taken_as_resolved": "17%"}}}, "atoms_in_the_cell": {"Al": 36, "O": 60, "Ti": 3}, "density_g_per_cm3": 3.333, "youngs_modulus_gpa": 164.413, "mean_coordination": 4.718, "mean_bond_length_angstrom": 1.832, "formation_energy_ev_per_atom": -3.22, "bulk_modulus_gpa": 129.921, "shear_modulus_gpa": 63.771, "failures": [], "structure_from_the_learned_potential": {"cubic_cell_side_angstrom": 10.128, "positions_angstrom": {"Al": [[1.069, 7.393, 2.952], [4.644, 4.15, 5.32], [6.294, 1.695, 3.896], [6.931, 2.908, 6.879], [6.238, 5.685, 7.821], [3.13, 8.701, 6.457], [2.036, 3.927, 0.712], [5.945, 5.389, 0.525], [8.935, 4.374, 9.024], [9.594, 4.578, 6.41], [0.258, 9.587, 5.269], [0.745, 4.558, 3.512], [1.134, 0.851, 0.723], [5.7, 10.026, 5.782], [9.614, 1.895, 3.382], [3.937, 3.902, 8.323], [5.935, 8.917, 2.619], [2.715, 9.573, 3.146], [3.625, 0.857, 8.588], [8.409, 10.108, 7.893], [6.106, 1.277, 9.365], [7.741, 4.56, 4.233], [4.953, 3.995, 2.417], [4.946, 8.237, 9.142], [0.469, 7.462, 7.377], [1.749, 8.496, 10.118], [5.297, 7.041, 4.956], [2.857, 1.334, 5.992], [2.943, 6.346, 8.599], [8.179, 7.559, 3.275], [3.954, 7.341, 1.566], [0.823, 2.226, 8.364], [7.668, 2.677, 1.403], [2.293, 5.741, 5.553], [8.708, 10.046, 0.853], [7.275, 7.869, 0.252]], "O": [[3.193, 0.669, 4.334], [3.321, 2.987, 5.093], [10.09, 3.717, 7.886], [1.099, 2.798, 3.36], [4.047, 5.781, 4.928], [3.016, 5.146, 7.179], [9.777, 1.007, 4.829], [1.328, 2.463, 10.097], [8.065, 9.217, 9.477], [7.791, 8.852, 1.927], [3.912, 7.753, 7.737], [2.717, 4.715, 9.489], [6.162, 10.1, 3.92], [6.19, 1.762, 5.642], [6.377, 7.488, 3.607], [8.236, 6.224, 4.569], [7.228, 1.541, 8.025], [2.462, 2.115, 7.625], [2.134, 7.833, 1.646], [0.84, 4.58, 5.381], [3.237, 3.598, 1.966], [5.106, 5.136, 9.096], [2.338, 0.79, 2.043], [5.62, 8.251, 0.909], [1.753, 6.037, 3.777], [4.621, 2.324, 9.067], [1.806, 7.353, 6.198], [1.395, 7.341, 8.82], [9.328, 6.304, 6.928], [1.8, 9.947, 6.252], [0.29, 9.387, 0.58], [4.144, 8.641, 2.78], [5.081, 9.992, 9.163], [9.798, 0.966, 8.393], [3.579, 7.389, 9.982], [9.536, 5.884, 9.681], [4.566, 8.568, 5.389], [4.904, 2.263, 2.994], [1.258, 8.879, 3.869], [8.746, 3.684, 0.478], [8.168, 3.721, 5.748], [9.1, 4.361, 3.103], [2.398, 10.116, 9.583], [6.41, 6.579, 6.289], [5.954, 4.296, 4.033], [7.431, 6.24, 1.05], [6.443, 7.191, 8.9], [4.163, 0.378, 6.852], [8.898, 8.539, 4.604], [7.776, 2.303, 3.166], [7.132, 9.274, 6.649], [7.173, 1.179, 0.647], [9.617, 1.268, 1.697], [6.249, 3.774, 1.223], [9.605, 7.008, 2.353], [0.926, 4.89, 1.644], [5.375, 3.963, 6.903], [4.724, 5.744, 1.798], [9.57, 8.834, 6.94], [7.48, 4.421, 8.103]], "Ti": [[9.306, 5.455, 1.251], [8.118, 7.628, 6.023], [2.932, 2.199, 3.248]]}}, "structure_relaxed_by_dft": {"cubic_cell_side_angstrom": 10.111, "positions_angstrom": {"Al": [[1.072, 7.381, 2.954], [4.634, 4.141, 5.308], [6.285, 1.696, 3.885], [6.916, 2.902, 6.869], [6.218, 5.667, 7.804], [3.125, 8.687, 6.446], [2.028, 3.92, 0.709], [5.938, 5.389, 0.511], [8.918, 4.364, 9.009], [9.568, 4.572, 6.396], [0.255, 9.567, 5.27], [0.739, 4.548, 3.505], [1.137, 0.84, 0.714], [5.683, 10.017, 5.771], [9.6, 1.882, 3.373], [3.917, 3.89, 8.303], [5.931, 8.905, 2.615], [2.713, 9.544, 3.143], [3.622, 0.855, 8.571], [8.394, 10.093, 7.88], [6.093, 1.28, 9.355], [7.718, 4.547, 4.219], [4.943, 3.988, 2.398], [4.939, 8.22, 9.133], [0.468, 7.45, 7.367], [1.759, 8.475, 10.103], [5.28, 7.033, 4.941], [2.847, 1.337, 5.982], [2.942, 6.33, 8.583], [8.168, 7.545, 3.275], [3.951, 7.332, 1.567], [0.824, 2.228, 8.35], [7.661, 2.676, 1.396], [2.288, 5.728, 5.542], [8.7, 10.026, 0.846], [7.271, 7.857, 0.258]], "O": [[3.179, 0.667, 4.328], [3.313, 2.978, 5.079], [10.075, 3.716, 7.871], [1.092, 2.792, 3.34], [4.04, 5.771, 4.916], [3.008, 5.136, 7.159], [9.764, 1.01, 4.829], [1.323, 2.459, 10.083], [8.053, 9.197, 9.457], [7.782, 8.833, 1.925], [3.907, 7.737, 7.725], [2.703, 4.708, 9.469], [6.154, 10.087, 3.911], [6.17, 1.763, 5.63], [6.371, 7.479, 3.608], [8.219, 6.21, 4.567], [7.213, 1.539, 8.012], [2.462, 2.124, 7.614], [2.138, 7.837, 1.659], [0.831, 4.57, 5.368], [3.226, 3.6, 1.963], [5.08, 5.132, 9.074], [2.337, 0.778, 2.041], [5.61, 8.237, 0.908], [1.754, 6.022, 3.769], [4.61, 2.325, 9.055], [1.799, 7.342, 6.184], [1.391, 7.324, 8.806], [9.305, 6.295, 6.922], [1.795, 9.93, 6.254], [0.292, 9.359, 0.577], [4.146, 8.616, 2.792], [5.077, 9.974, 9.143], [9.784, 0.967, 8.38], [3.562, 7.383, 9.97], [9.509, 5.877, 9.662], [4.559, 8.557, 5.382], [4.893, 2.25, 2.97], [1.256, 8.861, 3.876], [8.75, 3.674, 0.478], [8.146, 3.712, 5.733], [9.077, 4.371, 3.087], [2.397, 10.101, 9.565], [6.393, 6.563, 6.277], [5.939, 4.278, 4.018], [7.421, 6.233, 1.07], [6.434, 7.161, 8.898], [4.156, 0.385, 6.837], [8.887, 8.525, 4.605], [7.77, 2.3, 3.158], [7.123, 9.264, 6.635], [7.166, 1.174, 0.649], [9.61, 1.26, 1.691], [6.246, 3.772, 1.206], [9.595, 7.002, 2.357], [0.928, 4.894, 1.64], [5.362, 3.955, 6.89], [4.717, 5.734, 1.785], [9.549, 8.82, 6.933], [7.465, 4.41, 8.088]], "Ti": [[9.296, 5.455, 1.253], [8.093, 7.612, 6.017], [2.93, 2.188, 3.236]]}}, "run_times": ["melt and quench on the learned potential PET-MAD-S 1.6 (with VASP's single points, to correct its pressure), 6 runs (99 to 101 atoms): 6,086 to 7,082 s each on 4 vCPUs (AMD EPYC, Intel Xeon).", "r²SCAN+rVV10 relaxation in VASP, 6 runs (99 to 101 atoms): 290 to 433 s each on 16 vCPUs (AMD EPYC, Intel Xeon).", "r²SCAN response to a field in VASP, 4 runs (99 to 101 atoms): 548 to 1,155 s each on 16 vCPUs (AMD EPYC, Intel Xeon).", "r²SCAN+rVV10 force constants in VASP, 4 runs (99 to 101 atoms): 338 to 1,841 s each on 16 vCPUs (AMD EPYC, Intel Xeon).", "r²SCAN+rVV10 elastic constants in VASP, 6 runs (99 to 101 atoms): 629 to 1,058 s each on 16 vCPUs (AMD EPYC, Intel Xeon).", "HSE06 levels in VASP, 4 runs (99 to 101 atoms): 88 to 131 s each on 16 vCPUs (AMD EPYC, Intel Xeon).", "r²SCAN optical spectrum in VASP, 4 runs (99 to 101 atoms): 321 to 488 s each on 16 vCPUs (AMD EPYC, Intel Xeon)."]}